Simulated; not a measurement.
{"formula": "BaRh2Ga9", "space_group": "P6/mmm", "property": "Bader charges", "method": {"name": "r²SCAN, with Bader's analysis of the density", "program": "our DFT code", "known_error": "In our tests on over 100 crystals, our DFT code's and VASP's mean charges of an element differed by 0.01 e in the median, and by about 0.3 e at most, in perchlorates, where our DFT code's match a calculation with all the electrons."}, "notes": ["Sites are numbered by element in the order of the structure's list, and are given only where an element's atoms differ by 0.05 e or more.", "A Bader charge is not an oxidation state: in a salt it's usually smaller, and in an alloy it also counts how the atoms share the space.", "Our own script averages the atoms' charges, and gives any maximum of the density on a bond between two like atoms of a non-metal or metalloid to those atoms.", "Electrons between the atoms, as in an electride, count as an atom's unless the density has a maximum there."], "structure": {"cell": {"a": 8.087, "c": 4.009}, "sites": [["Ba", "1a", 0, 0, 0], ["Rh", "2c", "1/3", "2/3", 0], ["Ga", "3f", 0.5, 0, 0], ["Ga", "6m", 0.2068, 0.4136, 0.5]], "relaxed_in": "r²SCAN", "starting_structure": "a calculated one from the Alexandria database"}, "values": {"mean_charges_e": {"Ba": 1.27, "Rh": -1.13, "Ga": 0.11}, "charges_of_unlike_sites_e": {"Ga1": 0.34, "Ga2": -0.01}, "mean_basin_volumes_Å3": {"Ba": 27.2, "Rh": 19.0, "Ga": 18.0}}, "ground_state": {"method": "r²SCAN", "program": "our DFT code", "energy_above_hull_meV_per_atom": 17, "magnetic_order": "none"}, "run_times": {"this_property": ["Our DFT code, r²SCAN single point with Bader charges (12 atoms, 432 k-points): 59 s on 4 vCPUs (AMD EPYC)."]}}